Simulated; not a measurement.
{"formula": "Y3Co2Cu", "space_group": "P4/mmm", "property": "magnetocrystalline anisotropy and orbital moments", "method": {"name": "r²SCAN with spin–orbit coupling, in the projected form, by second variation, summed by tetrahedra", "program": "dft", "known_error": "On 20 ferromagnetic metals in our tests, given their measured structures and orders, it had the measured easy direction for 16 and the anisotropy constant within a factor of two for 10, but another order can reverse its sign. r²SCAN has no unique form for spins that can tilt. On 60 random magnets with small cells, in the DFT code but with smearing, older PAW data and coarser k-meshes, the spin–orbit part in its multicollinear form, which we trust less, differed from the projected form's by a median of 21%, and had the other sign for 6. In the projected form, second variation came within 10% of self-consistent runs for 56 of the 58 of those that had both."}, "notes": ["The anisotropy is for 0 K, and includes the dipolar energy. We haven't tested the orbital moments against measurements.", "An element's sites are numbered as they come in the structure.", "The remaining notes are on the crystal's structure and ground state.", "r²SCAN puts the magnetic metals Cr, Fe and Co too low in energy beside many of their compounds, so one that has been made can seem unstable, most of all where that element is among its competing phases.", "r²SCAN can give a metal moments that are too large, or that the real one lacks, and can choose the wrong order."], "structure": {"cell": {"a": 3.405, "c": 10.334}, "sites": [["Y", "1a", 0, 0, 0], ["Y", "2g", 0, 0, 0.3249], ["Co", "2h", 0.5, 0.5, 0.1676], ["Cu", "1d", 0.5, 0.5, 0.5]], "relaxed_in": "r²SCAN", "starting_structure": "a calculated one from the Alexandria database"}, "values": {"anisotropy_constant_MJ_per_m3": -0.071, "anisotropy_energy_meV_per_magnetic_atom": -0.027, "easy_plane_at_right_angles_to": "c", "direction_is_clear_of_the_k_point_error": true, "orbital_moments_μB": {"spins along c": {"Y1": -0.012, "Y2": -0.007, "Co": 0.055}, "spins along a": {"Y1": -0.01, "Y2": -0.007, "Co": 0.056}}}, "ground_state": {"method": "r²SCAN", "program": "dft", "energy_above_hull_meV_per_atom": 16, "magnetic_order": "antiferromagnetic"}, "notes_on_the_results": {"notes": ["In the calculated order, spins are parallel out to 6.81 Å, and opposed in all of the Co–Co pairs at 6.87 Å and in none at 7.61 Å. The real crystal's pattern can be another.", "Spin–orbit coupling is added to the collinear state by second variation. In r²SCAN the spin moments within atomic spheres are Y1 ±0.29, Y2 ±0.18, Co ±1.45 μB.", "The spins lie in the plane at right angles to c. Along c they cost 0.0265 meV per magnetic atom more, so K = −0.071 MJ/m³, to within about 0.004 from the k-points and how they are summed.", "In meV per magnetic atom, the energy along a less that along c is made of −0.0245 from spin–orbit coupling in second variation with smearing, +0.0025 from removing the smearing and −0.0046 from the dipolar fields between the atoms (without a sample's shape). Half the change in each element's spin–orbit energy is Y −0.0038, Co −0.0224, Cu +0.0016. That splits what two elements cause together equally between them, and would add up to the first part if second order were exact.", "Orbital moments are means over a site's atoms, projected on orthogonalised (Löwdin) atomic orbitals, in second variation, and positive where parallel to the atom's spin.", "The dipolar part is summed over the spin density of the run without spin–orbit coupling. It leaves out each atom's field on itself, taking an atom to be all the points that lie nearest to it. With touching spheres as the atoms, it would be −0.0043 meV per magnetic atom, in place of −0.0046.", "In its projected form, r²SCAN sees the spin density only along the direction that is being tested, so a tilt of the spins away from that direction has no exchange field.", "The finest k-mesh has 1,296 points. The directions' energies are summed on it by tetrahedra, which have no smearing but converge more slowly with the k-mesh. The density, the spin and orbital moments and the elements' shares have a Gaussian smearing of 0.1 eV. The PAW data and the cutoff, of 561 eV, are the defaults of the DFT code."]}, "run_times": {"this_property": ["r²SCAN single point (12 atoms, 162 k-points, spin-polarised): 36 s on 4 vCPUs (Intel Xeon).", "NumPy and SciPy, dipolar sum over the spin density: 11 s on 4 vCPUs (Intel Xeon).", "r²SCAN single point with force-theorem magnetic anisotropy, continued from the converged state, 2 runs (12 atoms, 162 k-points, spin-polarised): 1.9 min and 5.6 min (1,296-point k-mesh for the non-self-consistent bands) on 4 vCPUs (Intel Xeon).", "Together these used 33 vCPU-minutes."]}}